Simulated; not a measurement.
{"formula": "Cu3Ag", "space_group": "C2/m", "property": "Bader charges", "method": {"name": "r²SCAN, with Bader's analysis of the density", "program": "our DFT code", "known_error": "In our tests on over 100 crystals, our DFT code's and VASP's mean charges of an element differed by 0.01 e in the median, and by about 0.3 e at most, in perchlorates, where our DFT code's match a calculation with all the electrons."}, "notes": ["A Bader charge is not an oxidation state: in a salt it's usually smaller, and in an alloy it also counts how the atoms share the space.", "Our own script averages the atoms' charges, and gives any maximum of the density on a bond between two like atoms of a non-metal or metalloid to those atoms.", "Electrons between the atoms, as in an electride, count as an atom's unless the density has a maximum there."], "caution": "The crystal's structure or ground state is in some doubt; see the notes after the results.", "values": {"mean_charges_e": {"Cu": 0.04, "Ag": -0.13}, "mean_basin_volumes_Å3": {"Cu": 12.2, "Ag": 15.5}}, "structure": {"cell": {"a": 8.676, "b": 2.678, "c": 4.563, "beta": 101.41}, "sites": [["Cu", "2a", 0, 0, 0], ["Cu", "4i", 0.2565, 0, 0.7666], ["Ag", "2d", 0, 0.5, 0.5]], "relaxed_in": "r²SCAN", "starting_structure": "a calculated one from the Open Quantum Materials Database"}, "ground_state": {"method": "r²SCAN", "program": "our DFT code", "energy_above_hull_meV_per_atom": 106, "magnetic_order": "none"}, "notes_on_the_results": {"notes": ["The remaining notes are on the crystal's structure and ground state.", "Another structure of this formula, one from OQMD in space group P4/nmm, lies 48 meV per atom below the crystal."]}, "run_times": {"this_property": ["Our DFT code, r²SCAN single point with Bader charges (4 atoms, 4,320 k-points): 16 s on 16 vCPUs (Intel Xeon)."]}}